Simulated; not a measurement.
{"formula": "ScPuSe2", "space_group": "R-3m", "property": "band gap", "method": {"name": "HSE06, without phonons or spin–orbit coupling", "program": "dft", "known_error": "In our tests HSE06 left no gap in two magnets that are measured to have one of about 1 eV or more."}, "notes": ["The calculation keeps the crystal's symmetry, so it could miss a gap that needs orbitals or charges to order, or atoms to pair.", "The remaining notes are on the crystal's structure and ground state.", "A partly filled 5f shell has several states in r²SCAN, and a calculation can end in one that is up to 0.1 eV per atom above the lowest, with another gap and another ranking of the magnetic orders. In our tests, r²SCAN's volumes for metals with moments on plutonium ran from 6% too small to 10% too large.", "The ground state's moments on plutonium are the spins alone, without the orbital moments that spin–orbit coupling brings. The real moments on plutonium, and their order, may be quite different, and in many such metals they vanish.", "DFT can miss strong correlation in the 5f bands of plutonium, so the real states at the Fermi level may be quite different.", "r²SCAN can give a metal moments that are too large, or that the real one lacks, and can choose the wrong order."], "values": {"band_gap_eV": 0.0}, "structure": {"cell": {"a": 3.929, "c": 20.519}, "sites": [["Sc", "3a", 0, 0, 0], ["Pu", "3b", 0, 0, 0.5], ["Se", "6c", 0, 0, 0.2586]], "relaxed_in": "r²SCAN", "starting_structure": "a calculated one from the Alexandria database"}, "ground_state": {"method": "r²SCAN", "program": "dft", "energy_above_hull_meV_per_atom": 2, "band_gap_eV": 0.0, "band_gap_with_spin_orbit_eV": 0.0, "magnetic_order": "ferromagnetic"}, "notes_on_the_results": {"notes": ["Neither spin has a gap at the Fermi level in HSE06."]}, "run_times": {"this_property": ["HSE06 single point with band energies, 3 runs (4 atoms, 196 k-points, bands at 9 k-points, spin-polarised): 3.8 to 16 min each on 16 vCPUs (Intel Xeon), summing to 24 min.", "PBEsol+U single point, 3 runs (4 atoms, 32 k-points, spin-polarised): 4 to 8 s each on 4 vCPUs (Intel Xeon), summing to 18 s.", "PBEsol+U search for the lowest filling of the orbitals (4 atoms, 32 k-points, spin-polarised, light settings): 12 s on 4 vCPUs (Intel Xeon).", "HSE06 single point with band energies, with its SCF unconverged, 3 runs (4 atoms, 196 k-points, bands at 9 k-points, spin-polarised): 48 s to 2.2 min each on 16 vCPUs (Intel Xeon), summing to 3.9 min.", "Together these used 7.5 vCPU-hours."]}}